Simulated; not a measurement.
{"formula": "Hg2Tl6Sb", "space_group": "P-62m", "property": "Mössbauer parameters", "of": {"nucleus": "121Sb"}, "method": {"name": "r²SCAN", "program": "dft", "known_error": "In our tests its isomer shifts missed 16 measured ones by 0.5 mm/s on average, and its quadrupole couplings missed 83 measured ones of various elements, three of them Sb's, by 10% in the median."}, "notes": ["The parameters are for atoms at rest. Velocities are for the γ ray of 37.13 keV. The coupling is eQVzz, for the ground level's tabulated quadrupole moment Q of −543 mb (Stone, IAEA, INDC(NDS)-0833, 2021).", "The isomer shift is against InSb, from the density at the nucleus by a straight line that is fitted to the measured shifts of 16 sites. In our tests that line put InSb itself at +0.47 mm/s, and not at zero. How well it ranks similar crystals hasn't been tested.", "Spin–orbit coupling is left out, which can move the gradients at and beside Hg, Tl and Sb. In our tests it moved some heavy elements' by next to nothing, and Bi's in Bi₂Se₃ by over half."], "structure": {"cell": {"a": 8.507, "c": 4.404}, "sites": [["Hg", "2c", "1/3", "2/3", 0], ["Tl", "3f", 0.266, 0, 0], ["Tl", "3g", 0.6005, 0, 0.5], ["Sb", "1b", 0, 0, 0.5]], "relaxed_in": "r²SCAN", "starting_structure": "a calculated one from the Alexandria database"}, "values": {"sites": {"Sb": {"isomer_shift_mm_per_s": -1.43, "quadrupole_coupling_mm_per_s": 2.06, "Vzz_1e21_V_per_m2": -4.71, "asymmetry": 0, "Vzz_axis": "along c"}}}, "ground_state": {"method": "r²SCAN", "program": "dft", "energy_above_hull_meV_per_atom": 9, "magnetic_order": "none"}, "notes_on_the_results": {"notes": ["By Löwdin's projections, Sb's valence shell holds 1.57 s and 3.28 p electrons, of which the p orbital along the axis of Vzz holds 1.11 electrons, and the two across it 1.08 each on average. These counts move charge from anions to cations, so they compare only between sites with like neighbours, and to about 0.03 electron. In our tests an imbalance of under 0.2 electron followed the gradient poorly. In a few test crystals an s electron was worth about −19 mm/s of shift, and a p electron +1."]}, "run_times": {"this_property": ["r²SCAN single point with electric field gradients (9 atoms, 1,900 k-points): 28 s on 16 vCPUs (Intel Xeon).", "r²SCAN single point with electric field gradients (9 atoms, 960 k-points): 73 s on 4 vCPUs (Intel Xeon).", "r²SCAN single point (9 atoms, 396 k-points): 60 s on 4 vCPUs (Intel Xeon).", "Together these used 16 vCPU-minutes."]}}